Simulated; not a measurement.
{"formula": "BaSnS2", "space_group": "P2_1/c", "property": "relaxed structure and ground state", "method": {"name": "r²SCAN0", "program": "dft", "in_general": "The crystal is relaxed with density functional theory in a plane-wave PAW code, using r²SCAN0, a hybrid of r²SCAN with a quarter of exact exchange, with spin. DFT starts from a learned potential's guess (PET-MAD or PET-OMat) where that lies near the starting structure, and from the starting structure too where the guess goes far. A few collinear magnetic orders are tried wherever a moment survives, and the relaxation keeps the starting symmetry unless such an order lowers it. All this is at 0 K, for perfectly ordered crystals, without zero-point energy, spin–orbit coupling, a Hubbard U or long-range dispersion forces. Here r²SCAN relaxes each crystal first and searches its magnetic orders. r²SCAN0 then relaxes it again on a coarser k-mesh, and its energy is corrected to the usual mesh by the change that r²SCAN shows between the two. In HSE06, where we tested it, that leaves an error of about 2 meV per atom in an insulator, and up to 20 in a metal. Where both functionals give a crystal no moments and a gap of over 0.15 eV, and r²SCAN shows that the coarser mesh displaces its structure, that is corrected in the same way.", "caveats": ["Here k is in the reciprocal axes of the conventional cell. r²SCAN0 is meant for wide gaps. In our tests, those that it put under 5 eV were 0.8 eV too wide on average."]}, "values": {"volume_Å3_per_atom": 29.41, "density_g_per_cm3": 4.52, "formation_energy_eV_per_atom": -1.552, "band_gap_eV": 3.16, "least_direct_gap_eV": 3.26, "magnetic_order": "none"}, "structure": {"cell": {"a": 6.125, "b": 12.291, "c": 6.291, "beta": 96.57}, "sites": [["Ba", "4e", 0.0569, 0.1204, 0.2561], ["Sn", "4e", 0.4603, 0.6322, 0.707], ["S", "4e", 0.1277, 0.1244, 0.7623], ["S", "4e", 0.43, 0.6648, 0.109]], "relaxed_in": "r²SCAN0", "starting_structure": "a measured one from the Crystallography Open Database", "before_relaxation": {"space_group": "P2_1/c", "cell": {"a": 6.085, "b": 12.14, "c": 6.236, "beta": 97.06}, "sites": [["Ba", "4e", 0.0567, 0.1204, 0.2589], ["Sn", "4e", 0.4588, 0.6307, 0.6982], ["S", "4e", 0.1249, 0.1239, 0.7668], ["S", "4e", 0.4301, 0.6619, 0.1084]]}}, "measured": ["Measured at an unlisted temperature: a = 6.085 Å, b = 12.140 Å, c = 6.236 Å and β = 97.06° (Iglesias and Steinfink, Acta Crystallographica B 29, 1480, 1973; COD 2106986). The relaxed volume is 2.9% larger. In the measured cell, the relaxed fractional coordinates put every atom within 0.06 Å of its measured place."], "notes_on_the_results": {"notes": ["Relaxed BaSnS₂: space group P2_1/c, 16 atoms in the primitive cell, 29.41 Å³ per atom, 4.52 g/cm³", "Neighbours: Ba has 6 S at 3.17 to 3.24 Å. Sn has 3 S (1 at 2.51, 1 at 2.57 and 1 at 2.59 Å) [SnS₃ trigonal pyramid]. S1 has 1 Sn at 2.51 Å and 4 Ba (2 at 3.17, 1 at 3.19 and 1 at 3.21 Å). S2 has 2 Sn at 2.57 and 2.59 Å (112° apart) and 2 Ba at 3.21 and 3.24 Å.", "Formation energy: −1.552 eV per atom, from bcc Ba (space group Im-3m), grey Sn (space group Fd-3m) and orthorhombic S₈ (space group Fddd).", "Magnetism: no moments.", "r²SCAN had relaxed the crystal to 29.66 Å³ per atom.", "Band gap (r²SCAN0): 3.16 eV, indirect, from a point near k = (0.48, 0, −0.33) to the zone-boundary point k = (0.5, 0, 0). The least direct gap is 3.26 eV, at the zone-boundary point k = (0.5, 0, 0). On this structure r²SCAN's gap is 2.00 eV, and its least direct gap is 2.08 eV. Here k is in the reciprocal axes of the conventional cell. r²SCAN0 is meant for wide gaps. In our tests, those that it put under 5 eV were 0.8 eV too wide on average."]}, "run_times": {"this_calculation": ["r²SCAN single point, 3 runs (16 atoms): from 6 s (12 k-points) to 15 s (18 k-points, spin-polarised) on 4 vCPUs (AMD EPYC), summing to 27 s.", "r²SCAN single point, 3 runs (16 atoms, 84 k-points): 6 s each on 16 vCPUs (AMD EPYC), summing to 18 s.", "r²SCAN relaxation, 2 runs (16 atoms, 7 steps): 12 s (18 k-points) and 14 s (84 k-points) on 16 vCPUs.", "r²SCAN relaxation (16 atoms, 12 k-points, 6 steps): 14 s on 4 vCPUs (AMD EPYC).", "r²SCAN0 relaxation (16 atoms, 12 k-points, 6 steps): 71 s on 16 vCPUs (Intel Xeon).", "r²SCAN0 single point (16 atoms, 12 k-points): 15 s on 16 vCPUs (AMD EPYC).", "r²SCAN single point with band energies, 2 runs (16 atoms, 18 k-points): 7 s (bands at 38 k-points) and 11 s (bands at 64 k-points) on 16 vCPUs.", "r²SCAN single point with band energies (16 atoms, 18 k-points, bands at 22 k-points): 13 s on 4 vCPUs (AMD EPYC).", "r²SCAN0 single point with band energies (16 atoms, 18 k-points, bands at 2 k-points): 19 s on 16 vCPUs (AMD EPYC).", "Together these used 48 vCPU-minutes."]}}